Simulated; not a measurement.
{"property": "XPS core-level shifts at a defect", "host": "hafnon, HfSiO₄", "formula": "HfSiO4", "space_group": "I4_1/amd", "defect": "F on a site of O next to Si on a site of Hf", "symbol": "F_O–Si_Hf(+1)", "charge": 1, "series": ["Core-level shifts of F in hafnon, HfSiO₄", "Core-level shifts of the host's atoms around a guest on a site of O next to Si on a site of Hf in hafnon, HfSiO₄"], "method": "Every value is calculated by DFT, and not measured, in the plane-wave PAW program VASP 6.6.1. The cell has 180 sites, on a lattice from r²SCAN in our DFT code, with one mean-value k-point, a cutoff of 410 eV and the PAW files F, Hf_sv_GW, O and Si_GW. The start is the lowest state of this charge in an earlier search of many sites, shapes and spins, in r²SCAN and HSE06. Its relaxation is in the meta-GGA r²SCAN, as a closed shell. That state's bonds, charges and core levels are used to choose at most three atoms, within 5.5 Å of the defect. On that structure, r²SCAN, the screened hybrid HSE06 and the GGA PBEsol give each one's binding energy as the difference of two total energies (ΔSCF), without and with a whole core hole. Its electron leaves the cell, the valence electrons relax, and the atoms and the other core electrons are held. The hole has no spin, and there is no spin–orbit coupling. Such an energy holds a constant of the PAW file, so only its shift is given, from a reference in the same supercell. Our own code aligns each cell with the perfect one by its far atoms' core levels, and takes out the potential of a charged defect's images, as Kumagai and Oba's point charges (Phys. Rev. B 89, 195205) in the crystal's calculated static permittivity. Bader charges are from critic2, with the smooth valence density summed in the whole density's basins, so they can differ from all-electron ones. The warm-ups start from neutral atoms' density, which in a charged cell draws a harmless warning from VASP's mixer (BRMIX).", "definitions": "A positive shift is to a higher binding energy. It's that between two peaks of one sample, with one Fermi level, in the limit of few defects. A defect that moves the Fermi level also moves all the peaks together, which isn't counted. A charged defect's own potential is counted, with no screening by free carriers or by a nearby defect of the other sign. The initial-state part is from the Kohn–Sham core level in the ground state, and the screening part is the rest, which is negative where the electrons screen the hole better than at the reference. The final state is the one that an SCF with a closed shell reached, and there are no satellites, widths or intensities. Few atoms lie beside a dilute defect, so a shift doesn't show that its peak could be seen. A small v is a vacancy.", "lab_check": "This method missed its lab check, whose mark was a mean miss of 25%. On 36 shifts of a host's atom with one or two known bonds changed, r²SCAN's mean miss was 0.63 eV, or 56% of the measured shifts' mean size (59% in HSE06 and 52% in PBEsol). Of the 34 that were measured at 0.3 eV or more, it gave 33 the right sign and 1 almost no shift, but it gave the smaller shift of Si–H in silicon the wrong sign. All are lines of O, C, Si, Ge or As, so no metal's line was checked, and none was measured at a lone defect in a bulk crystal. They are of the same bond at a surface, at an interface or in a film, where its strain, screening and charge differ. Our shift was too large in 13 of the 14 where our defect was charged (mostly O–H), and too small in 15 of the 22 where it was neutral. On 6 shifts between two forms of a guest, mostly in heavily doped or implanted samples, r²SCAN's mean miss was 2.55 eV (89%), with every sign right. Most of that miss is from two shifts in SiO₂ between forms of opposite charge, which it made about 2.5 times too large.", "known_error": "In our tests in r²SCAN, a cell about twice as large moved 35 shifts at 16 charged defects by a mean 0.02 eV (1.5% of their mean size) and at most 0.08, and 12 shifts at 6 neutral ones by a mean 0.04 eV (6%) and at most 0.15, at a deep defect in silicon. A cutoff of 600 eV with harder PAW files for the light elements moved 20 shifts by a mean 0.01 eV (0.7%). Like atoms' core levels in the perfect cells differ by up to 0.04 eV, and mostly by under 0.01, so a shift of under 0.1 eV means little. Searching 61 defects again, with three times the random moves, found a lower state at 7 of their 183 stable charges (4%).", "notes": ["In our tests on a few gas molecules, the frozen core of this PAW file for Si made Si 2p shifts about 10% larger than all-electron ΔSCF's in PySCF with bonds to F or Cl, and about 20% with bonds to O."], "lines": [{"line": "F 1s", "atom": "F2", "which": "the defect's own F", "neighbours_in_r²SCAN": "1 Si at 1.65 Å and 1 Hf at 2.44 Å", "Bader_charge_in_r²SCAN_e": -0.85, "against": "the line of F_O(+1) in the same crystal", "shift_eV": {"r²SCAN": -0.9, "HSE06": -0.91, "PBEsol": -0.86}, "agreement_between_methods": "The three methods agree on the sign. They span 0.05 eV, or 6% of their mean size.", "parts_in_r²SCAN_eV": {"initial_state": -0.92, "screening": 0.02}, "alignment_and_images_included_in_r²SCAN_eV": -0.07, "reference_sites_in_r²SCAN": [{"neighbours": "1 Si at 1.68 Å and 2 Hf at 2.28 to 2.52 Å", "Bader_charge_e": -0.86}]}, {"line": "Si 2p", "atom": "Si1", "which": "part of the defect itself, on no site of Si's own or sharing one", "neighbours_in_r²SCAN": "5 O at 1.70 to 1.99 Å and 1 Si at 2.55 Å", "Bader_charge_in_r²SCAN_e": 3.2, "against": "the line of Si in the perfect crystal", "shift_eV": {"r²SCAN": 2.69, "HSE06": 2.77, "PBEsol": 2.52}, "agreement_between_methods": "The three methods agree on the sign. They span 0.25 eV, or 9% of their mean size.", "parts_in_r²SCAN_eV": {"initial_state": 2.91, "screening": -0.22}, "alignment_and_images_included_in_r²SCAN_eV": 0.21, "reference_sites_in_r²SCAN": [{"neighbours": "4 O at 1.62 Å", "Bader_charge_e": 3.19}]}, {"line": "O 1s", "atom": "O4", "which": "the O whose bonds the defect changes most, or one of several such, which is on or near a site of its own, 1.7 Å from the nearest part of the defect", "neighbours_in_r²SCAN": "2 Si at 1.67 to 1.70 Å and 1 Hf at 2.20 Å", "Bader_charge_in_r²SCAN_e": -1.59, "against": "the line of O in the perfect crystal", "shift_eV": {"r²SCAN": 1.78, "HSE06": 1.79, "PBEsol": 1.7}, "agreement_between_methods": "The three methods agree on the sign. They span 0.09 eV, or 5% of their mean size.", "parts_in_r²SCAN_eV": {"initial_state": 1.41, "screening": 0.37}, "alignment_and_images_included_in_r²SCAN_eV": 0.2, "reference_sites_in_r²SCAN": [{"neighbours": "1 Si at 1.62 Å and 2 Hf at 2.12 to 2.26 Å", "Bader_charge_e": -1.48}]}], "structure_in_r²SCAN": {"shape": "One Si lies 0.74 Å from an 8-fold site of Hf, with 5 O at 1.70 to 1.99 Å and 1 Si at 2.55 Å. One F lies on a 3-fold site of O, with 1 Si at 1.65 Å and 1 Hf at 2.44 Å. Those two atoms are 2.76 Å apart.", "largest_force_eV_per_Å": 0.03, "triplet_above_the_closed_shell_at_this_structure_and_k_point_eV": 5.17, "nearest_and_most_shifted_atoms": {"columns": "atom, x, y and z (Å from the defect's middle), Bader charge (e), and initial-state shift (eV; F 1s, Hf 4f, O 1s and Si 2p) from its own site in the perfect crystal, or for one of the defect's own atoms from its reference", "rows": ["Si1 -1.260 0.001 -0.567 +3.20 +2.91", "F2 1.260 -0.001 0.567 -0.85 -0.92", "Si3 2.551 0.002 1.587 +3.20 +0.91", "O4 -2.090 -0.001 -2.046 -1.59 +1.41", "O5 -2.732 0.001 0.328 -1.58 +1.25", "O6 -0.932 1.721 -0.449 -1.59 +1.02", "O7 -0.933 -1.720 -0.449 -1.59 +1.02", "O8 0.288 0.001 -1.822 -1.55 +0.88", "O9 3.651 0.004 0.417 -1.49 +0.56", "Hf10 2.500 0.007 -1.531 +2.75 +0.64", "Si11 -0.772 -0.001 -3.068 +3.18 +0.78", "O12 2.483 1.225 2.615 -1.48 +0.38", "O13 2.485 -1.220 2.623 -1.48 +0.43", "O14 2.433 -2.019 -1.020 -1.48 +0.35", "O15 2.428 2.035 -1.027 -1.48 +0.36", "O16 -0.800 -1.296 2.116 -1.47 -0.68", "Si17 -3.965 0.002 1.474 +3.19 +0.82"]}, "references": {"F_O(+1)": "One F lies on a 3-fold site of O, with 1 Si at 1.68 Å and 2 Hf at 2.28 to 2.52 Å."}, "primitive_cell_Å": ["3.2906 3.2906 2.9854", "-3.2906 -3.2906 2.9854", "3.2906 -3.2906 -2.9854"], "supercell_matrix": [[3, 1, 1], [-1, 0, 2], [-2, -3, -2]], "nearest_image_Å": 13.7}, "run_times": ["r²SCAN relaxation in VASP, with core levels and a triplet's single point, 2 runs (180 atoms): 1,689 to 2,757 s each on 16 vCPUs (AMD EPYC).", "r²SCAN relaxation of the perfect cell in VASP, with core levels (180 atoms): 632 s on 16 vCPUs (AMD EPYC).", "r²SCAN single point in VASP, and its Bader charges in critic2, 3 runs (180 atoms): 321 to 389 s each on 16 vCPUs (AMD EPYC, Intel Xeon).", "r²SCAN single points without a core hole and with each, in VASP, from a semilocal warm-up, 4 runs (180 atoms): 662 to 1,181 s each on 16 vCPUs (AMD EPYC).", "HSE06 single point without a core hole, in VASP, from a semilocal warm-up, 3 runs (180 atoms): 2,111 to 2,858 s each on 16 vCPUs (AMD EPYC, Intel Xeon).", "HSE06 single point with a core hole, in VASP, from a semilocal warm-up, 6 runs (180 atoms): 2,060 to 3,830 s each on 16 vCPUs (AMD EPYC, Intel Xeon).", "PBEsol single points without a core hole and with each, in VASP, from a semilocal warm-up, 4 runs (180 atoms): 499 to 1,527 s each on 16 vCPUs (AMD EPYC, Intel Xeon).", "PBEsol single point without a core hole, in VASP, from a semilocal warm-up (180 atoms): 259 s on 16 vCPUs (AMD EPYC)."]}